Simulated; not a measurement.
{"formula": "SrPt5Ga2", "space_group": "Immm", "property": "electric field gradients and quadrupole couplings", "method": {"name": "r²SCAN", "program": "dft", "known_error": "These runs use's own PAW data, which differ from the ground state's."}, "notes": ["The gradients are for atoms at rest. Vzz is the tensor's principal value of largest size. A coupling is the size of eQVzz/h, for the isotope's tabulated quadrupole moment Q (Stone, IAEA, INDC(NDS)-0833, 2021). A site's number counts its element's sites in the structure's order.", "Spin–orbit coupling is left out, which can move the gradients at and beside Pt. In our tests it moved some heavy elements' by next to nothing, and Bi's in Bi₂Se₃ by over half."], "caution": "Some of these results are doubtful; see the notes after them.", "values": {"sites": {"Sr": {"Vzz_1e21_V_per_m2": 2.81, "asymmetry": 0.32, "isotope": "87Sr", "quadrupole_coupling_size_MHz": 20.7, "highest_NQR_line_MHz": 3.43}, "Pt1": {"Vzz_1e21_V_per_m2": -7.68, "asymmetry": 0.31, "Vzz_axis": "along a"}, "Pt2": {"Vzz_1e21_V_per_m2": 11.3, "asymmetry": 0.85, "Vzz_axis": "at 67° to its shortest bond (to Ga)"}, "Ga": {"Vzz_1e21_V_per_m2": 6.31, "asymmetry": 0.98, "isotope": "69Ga", "quadrupole_coupling_size_MHz": 26.1, "highest_NQR_line_MHz": 15.0}}}, "structure": {"cell": {"a": 3.951, "b": 7.188, "c": 10.003}, "sites": [["Sr", "2a", 0, 0, 0], ["Pt", "2d", 0.5, 0, 0.5], ["Pt", "8l", 0, 0.1946, 0.3539], ["Ga", "4j", 0.5, 0, 0.2548]], "relaxed_in": "r²SCAN", "starting_structure": "a calculated one from the Alexandria database"}, "ground_state": {"method": "r²SCAN", "program": "dft", "energy_above_hull_meV_per_atom": 22, "magnetic_order": "none"}, "notes_on_the_results": {"notes": ["By Löwdin's projections in the DFT code, Pt1's d orbitals hold 9.00 electrons, and dxy + dx²−y² − (dxz + dyz)/2 − dz² is +0.03, with z along the axis of Vzz; Pt2's d orbitals hold 9.05 electrons, and dxy + dx²−y² − (dxz + dyz)/2 − dz² is −0.05, with z along the axis of Vzz. These counts move charge from anions to cations, so they compare only between sites with like neighbours, and to about 0.03 electron. A positive imbalance makes Vzz more positive, but uneven p orbitals, which aren't counted, often outweigh it.", "The gradient at Pt1 and Pt2 is what is left of large parts that cancel.", "At Sr and Ga, a coarser mesh of k-points may change the gradient by up to a quarter, or by 0.04 × 10²¹ V/m² where it is small.", "We haven't compared a gradient at Pt1 and Pt2 with measurement, so the known error doesn't cover it.", "Where the asymmetry is near 1, Vzz's sign and axis say little."]}, "run_times": {"this_property": ["r²SCAN single point with electric field gradients (8 atoms, 3,072 k-points): 2.4 min on 4 vCPUs (Intel Xeon).", "r²SCAN single point with electric field gradients on a coarser k-mesh as a check (8 atoms, 1,536 k-points): 82 s on 4 vCPUs (Intel Xeon).", "r²SCAN single point (8 atoms, 640 k-points): 33 s on 4 vCPUs (AMD EPYC).", "Together these used 17 vCPU-minutes."]}}